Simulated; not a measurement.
{"property": "migration barrier of a dopant or an impurity", "host": "BAs", "host_structure": "zinc-blende", "guest": "Co", "defect": "interstitial Co", "charge": 0, "unpaired_electrons": 1, "choice_of_charge": "A rough first look in r²SCAN tried the charges +3, +2, +1 and 0, and set aside +3 and +2, for which it had no lowest form that held its carriers. This one was taken as the lowest of the rest over part of the gap. It needn't be the stable one at a given Fermi level.", "definition": "The highest point of the lowest path that was found on which the guest can travel without end in at least one direction, counted from the defect's lowest form (a form is a relaxed local minimum), at a fixed charge and spin. As for diffusion in equilibrium, the path needn't pass through that form, though a guest that starts there has to get out of it first. The guest may take a host atom's site while that atom stays beside it (within 3.3 Å for the lowest form, unless the path has a lower one, and about 4.7 Å on the way, or 0.3 Å more in the larger cell). It leaves out the energy to form the defect, and any trapping at others.", "method": "Plane-wave PAW DFT in our DFT code, on the host's r²SCAN lattice, with the supercell fixed and all atoms free. Forms were relaxed from many starts and joined by climbing-image elastic bands, in r²SCAN at 420 eV, in 64 sites with 2×2×2 k-points. The search then went on from its low forms and hops in 216 sites with one mean-value k-point. In all it took 38 relaxations and 13 bands in r²SCAN. r²SCAN's barrier is from single points on the deciding structures, at 520 eV with 2×2×2 k-points. HSE06's adds to each of those the change from r²SCAN to HSE06 in the 64-site cell, where both relaxed the forms and the bands. HSE06 had no search of its own. The number of unpaired electrons was held, and a path on which it changes could be lower. There is no zero-point, thermal, spin–orbit or added dispersion term.", "known_errors": "Against measured barriers of interstitials, r²SCAN missed 13 in covalent semiconductors, mostly silicon, by 0.11 eV on average (at worst 0.75 too low); 5 of H, Li and He in TiO₂, SnO₂ and In₂O₃ by 0.42 eV on average (at worst 1.15 too low); and 10 loosely measured ones, most in nitrides, by 0.43 eV on average (at worst 1.15 too low). HSE06 did about as well. None was of a halogen or in HfO₂, ZrO₂ or Al₂O₃, and a measured barrier can include trapping or be along a harder direction. The search can miss a lower form or path. A second one, with other random starts and twice the effort, moved 3 of 97 barriers by over 0.1 eV. VASP, on the same structures, came within 0.02 eV of 18 r²SCAN barriers of closed-shell defects in hosts with a gap, on average, and 0.11 at worst.", "migration_barrier_eV": {"r2SCAN": 1.44, "HSE06": 1.4}, "r2SCAN_barrier_is_for_travel": "in all three dimensions", "directions": {"about": "These are r²SCAN's as relaxed, and those by extent count from form A. Directions and planes are in the conventional cell, and stand for their equivalents, which together may span more dimensions than one path does. All but the lowest had a lighter search, and so are upper bounds.", "r2SCAN_barriers_by_extent_of_travel_eV": {"in all three dimensions": 1.44}}, "path": {"about": "Structures and energies here are r²SCAN's as relaxed, before the final single points, and energies count from form A. A letter stands for all of a form's copies by symmetry, and a hop may be taken either way. Up to five of the lowest forms are listed, with those on the path. Other atoms than those named may lie well off their sites.", "forms": {"A": {"r2SCAN_energy_eV": 0.0, "is": "Co between the sites. Nearest to the guest are 4 B at 2.11 to 2.12 Å and 6 As at 2.46 Å."}, "B": {"r2SCAN_energy_eV": 1.17, "is": "Co between the sites. Nearest to the guest are 4 As at 2.18 to 2.27 Å and 6 B at 2.24 to 2.56 Å."}}, "hops": [{"hop": 1, "between": ["A", "B"], "largest_moves": "Co by 2.0 Å", "r2SCAN_energies_along_it_eV": [0.0, 0.23, 0.85, 1.44, 1.17], "is_the_highest": true, "its_moments_or_occupations_change_on_the_way": true}], "a_sequence_of_hops_that_repeats": [1, 1], "at_the_highest_saddle": "Nearest to the guest are 3 B at 2.09 to 2.25 Å and 3 As at 2.12 to 2.21 Å."}, "r2SCAN_as_relaxed_by_sites_in_the_supercell_eV": {"64": 1.46, "216": 1.44, "64, for the larger cell's form and saddle": 1.46}, "structures": {"about": "The cells are the host's r²SCAN ones. The atoms are those within 4.5 Å of the guest, in Å from it, as r²SCAN relaxed them. The saddle needn't lie beside the lowest form.", "space_group": "F-43m (216)", "conventional_cell_ang": [[4.784, 0.0, 0.0], [0.0, 4.784, 0.0], [0.0, 0.0, 4.784]], "supercell_ang": [[0.0, -14.351, 0.0], [-14.351, 0.0, 0.0], [0.0, 0.0, -14.351]], "lowest_form": ["Co 0.00 0.00 0.00", "B -1.22 1.22 -1.21", "B 1.23 1.22 1.22", "B 1.23 -1.23 -1.21", "B -1.22 -1.23 1.22", "As 0.00 2.46 0.00", "As 0.00 0.00 -2.46", "As -2.46 0.00 0.00", "As 2.46 0.00 0.00", "As 0.00 -2.46 0.00", "As 0.00 0.00 2.46", "B 1.21 1.21 -3.60", "B -1.21 -1.22 -3.60", "B 1.21 3.60 -1.20", "B -1.21 3.60 1.21", "B -1.21 1.21 3.61", "B -3.61 1.21 1.21", "B 3.61 1.21 -1.20", "B -3.61 -1.22 -1.20", "B -1.21 -3.61 -1.20", "B 1.21 -1.22 3.61", "B 3.61 -1.22 1.21", "B 1.21 -3.61 1.21", "As 2.40 2.39 -2.39", "As -2.40 2.39 2.40", "As -2.40 -2.40 -2.39", "As -2.40 2.40 -2.40", "As 2.40 -2.40 2.40", "As 2.40 2.40 2.40", "As 2.40 -2.40 -2.40", "As -2.40 -2.40 2.40"], "highest_saddle": ["Co 0.00 0.00 0.00", "B -0.40 0.27 -2.03", "B 2.03 0.27 0.40", "As 0.91 1.68 -0.92", "As -1.75 -1.02 -0.86", "As 0.86 -1.02 1.75", "B -0.41 -2.17 0.42", "As -1.57 1.41 1.57", "B -0.36 2.68 0.37", "B -2.84 0.23 0.39", "B -0.38 0.23 2.85", "As 0.80 -0.93 -3.20", "As 3.21 -0.94 -0.80", "As 0.80 -3.33 -0.80", "B 2.00 -2.13 -2.00", "As 3.20 1.45 1.59", "As -1.59 1.45 -3.20", "As -1.60 -3.34 1.60", "B 2.11 2.74 -2.10", "B -2.84 -2.21 -2.07", "B 2.07 -2.21 2.84", "As -1.59 3.85 -0.81", "As 0.82 3.85 1.59", "As -3.99 1.45 -0.81", "As 0.81 1.45 3.99", "B -2.78 2.64 -2.00", "B 2.01 2.64 2.78", "As -4.00 -0.96 1.60", "As -1.60 -0.96 4.00", "B -2.79 -2.14 2.79"]}, "warnings_in_any_run_including_those_set_aside": {"cutoff_below_recommended": "The cutoff of 420 eV is below the recommended 500 eV.", "changed_orbitals": "An atom's p, d or f electrons moved to other orbitals or atoms between two SCF runs.", "neb_electronic_states": "The barrier may be based on energies from two different electronic states.", "neb_end_point": "The last end point has a residual force of 0.0733 eV/Å, so the barrier from this end point is underestimated."}, "run_times": ["a first look at one charge, with several r²SCAN relaxations side by side, in our DFT code (65 atoms): 898 s on 16 vCPUs (AMD EPYC).", "a stretch of the search, which is many r²SCAN relaxations and elastic bands, in our DFT code, 2 runs (65 atoms): 3,080 to 6,351 s each on 16 vCPUs (AMD EPYC).", "r²SCAN single point, in our DFT code, 2 runs (65 atoms): 33 to 46 s each on 16 vCPUs (AMD EPYC).", "a stretch of the search, which is many r²SCAN relaxations and elastic bands, in our DFT code (217 atoms): 3,003 s on 32 vCPUs (AMD EPYC).", "r²SCAN single point, at the higher cutoff and on the finer mesh, in our DFT code, 2 runs (217 atoms): 413 to 518 s each on 16 vCPUs (AMD EPYC).", "relaxations in r²SCAN and then in HSE06, in our DFT code (65 atoms): 652 s on 16 vCPUs (AMD EPYC).", "elastic bands in r²SCAN and then in HSE06, with their ends' relaxations, in our DFT code (65 atoms): 1,785 s on 16 vCPUs (AMD EPYC).", "elastic bands in r²SCAN and then in HSE06, with their ends' relaxations, in our DFT code (65 atoms): 2,409 s on 32 vCPUs (AMD EPYC).", "HSE06 single point, in our DFT code (65 atoms): 512 s on 16 vCPUs (AMD EPYC)."]}